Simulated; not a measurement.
{"formula": "InSnF3", "space_group": "Cmcm", "property": "band gap under pressure", "method": {"name": "r²SCAN+rVV10, from cells of slightly less and more volume with the shape and atoms relaxed, at 0 K", "program": "dft", "known_error": "In our tests of r²SCAN on nine mostly stiff crystals without moments, the gap's dE/d ln V was on average 1.0 eV from the measured one and its dE/dP 7 meV per GPa, though a soft crystal's error per GPa can be many times that."}, "notes": ["Its molecules, chains or layers are only weakly bound to one another, so the modulus, and any slope per GPa, is rough.", "The slopes leave out spin–orbit coupling, which can change them.", "The remaining notes are on the crystal's structure and ground state.", "The gap of a halide in r²SCAN+rVV10 is typically 25 to 35% too narrow, by our tests."], "structure": {"cell": {"a": 4.329, "b": 14.129, "c": 6.049}, "sites": [["In", "4c", 0, 0.1669, 0.25], ["Sn", "4c", 0, 0.4262, 0.25], ["F", "4c", 0, 0.8889, 0.25], ["F", "8f", 0, 0.315, 0.0282]], "relaxed_in": "r²SCAN+rVV10", "starting_structure": "a calculated one from the Alexandria database"}, "values": {"gap_slope_with_pressure_meV_per_GPa": -382, "gap_slope_with_log_volume_eV": 6.12, "least_direct_gap_slope_with_log_volume_eV": 6.88, "hydrostatic_bulk_modulus_GPa": 16.0}, "ground_state": {"method": "r²SCAN+rVV10", "program": "dft", "energy_above_hull_meV_per_atom": 106, "band_gap_eV": 1.8, "band_gap_with_spin_orbit_eV": 1.8, "magnetic_order": "none"}, "notes_on_the_results": {"notes": ["With 2% less and more volume (steps of 0.02 in ln V), and the shape and atoms relaxed, the pressure changes by +0.35 and −0.29 GPa, which is a bulk modulus of 16.0 GPa. Each 1% of volume changes a by 0.05%, b by 0.49% and c by 0.47%.", "The r²SCAN+rVV10 gap changes by −127 meV when squeezed and by +118 meV when stretched, so dE/d ln V is 6.12 eV and dE/dP is −381.9 meV per GPa.", "The least direct gap changes by −140 meV when squeezed and by +135 meV when stretched, so its dE/d ln V is 6.88 eV and its dE/dP is −429.5 meV per GPa."]}, "run_times": {"this_property": ["r²SCAN+rVV10 relaxation in a fixed cell, 6 runs (10 atoms, 216 k-points): from 5 s (1 step) to 15 s (5 steps) on 16 vCPUs, summing to 64 s.", "r²SCAN+rVV10 single point with band energies, 3 runs (10 atoms, 48 k-points, bands at 52 k-points): 10 to 11 s each on 4 vCPUs (Intel Xeon), summing to 32 s.", "Together these used 19 vCPU-minutes."]}}